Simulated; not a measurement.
{"formula": "BaSiO3", "space_group": "R-3m", "property": "point defect", "of": {"defect": "C on O's site", "site": ["O", "9e", 0.5, 0, 0]}, "method": {"name": "r²SCAN supercell at one k-point, searched from several starting structures in PBEsol, relaxed in VASP, given its energies by single points in our DFT code, corrected for its size, and set against HSE06's band edges", "program": "VASP 6.6.1 for the supercells' structures, with our DFT code for their energies, our DFT code for the band edges and the permittivity, and pydefect 0.10.1 for the correction", "known_error": "Twenty-four acceptors' levels were 0.26 eV from measured ones on average, and mostly too deep; formation energies were 0.5 eV off for Schottky and Frenkel pairs, nearly all in halides, and a like calculation of neutral oxygen vacancies was 0.8 eV off. All those tests but the oxygen vacancies' had VASP's energies for the supercells, and not our DFT code's. The cells weren't relaxed again in our DFT code, which would usually change the energies only slightly. A capture's relaxation and emission peak are more sensitive to that."}, "notes": ["No charge more positive than +4 was calculated, though it may reach one, so a level may be missing, and the formation energy too high. Each charge's spin was chosen at a k-point that splits degenerate levels, and in PBEsol unless another came close there, so a higher one may be the true one. Only the nearest neighbours are listed, so longer bonds may be left out. HSE06 often makes so wide a gap too narrow, by a few tenths of an eV or, in the widest, by over 2 eV, so levels may lie further from one edge or both than is given, and one just inside the true gap may be missed. The edges' error also passes into the formation energies of charged states, and of those with a shallow or localised carrier.", "The remaining notes are on the crystal's structure and ground state.", "A real form can lie above another if it is made at high pressure or temperature. DFT can also misrank two forms, as r²SCAN puts rutile above anatase, and hcp Co above bcc.", "The gap in r²SCAN is typically 20 to 30% too narrow, by our tests."], "caution": "Some of these results are doubtful; see the notes after them.", "structure": {"cell": {"a": 5.552, "c": 19.967}, "sites": [["Ba", "3a", 0, 0, 0], ["Ba", "6c", 0, 0, 0.2135], ["Si", "3b", 0, 0, 0.5], ["Si", "6c", 0, 0, 0.3806], ["O", "9e", 0.5, 0, 0], ["O", "18h", 0.1413, 0.8587, 0.5583]], "relaxed_in": "r²SCAN", "starting_structure": "a calculated one from the Materials Project"}, "values": {"host_band_gap_eV": 5.31, "stable_charges": [4, 2, 0, -1, -2], "further_charges_may_be_stable": true, "transition_levels": [{"charges": "+4/+2", "above_valence_band_eV": 1.9, "below_conduction_band_eV": 3.41}, {"charges": "+2/0", "above_valence_band_eV": 2.32, "below_conduction_band_eV": 2.99}, {"charges": "0/-1", "above_valence_band_eV": 2.88, "below_conduction_band_eV": 2.43}, {"charges": "-1/-2", "above_valence_band_eV": 3.48, "below_conduction_band_eV": 1.83}], "formation_energy_with_fermi_level_at_valence_band_top_eV": {"+4": -5.43, "+3": -3.26, "+2": null, "0": 3.02, "-1": 5.91, "-2": 9.39}, "formation_energy_with_fermi_level_in_mid_gap_eV": 3.02, "growth_for_these_energies": {"favours_the_defect": "most", "chemical_potentials_from_elements_at_0_K_eV": {"C": 0.0, "O": -4.39}, "in_equilibrium_with": ["the phases into which the crystal would decompose, in its place", "elemental C", "solid Ba₂SiO₄ from the Materials Project", "solid Ba₂Si₃O₈ from the Materials Project", "solid SiC from the Materials Project"]}, "unpaired_electrons": {"+4": 0, "+2": null, "0": 2, "-1": 1, "-2": 0}}, "ground_state": {"method": "r²SCAN", "program": "our DFT code", "energy_above_hull_meV_per_atom": 256, "magnetic_order": "none"}, "notes_on_the_results": {"notes": ["Charges from +4 to −2 were calculated, in a supercell of 90 atoms whose images lie 10.8 Å apart. There, at one mean-value k-point, away from Γ, VASP relaxed 25 defect structures with PBEsol, and then, with r²SCAN, the best at each charge that the defect held. A relaxation stops, often at its first step in the second functional, once it is predicted to gain under 4 meV more in the first or 8 meV in the second, and that gain is counted. One that runs out of steps may have up to 50 meV left. The size correction (after Kumagai and Oba) uses a static permittivity of 17 to 27 by axis. Of two sites it is on the one that is lowest at a charge of −2, by 1.80 eV in PBEsol. Its other charges were started only there, and on another site its levels may differ.", "Aligned by the mean electrostatic potential, HSE06's valence-band top lies 0.88 eV below r²SCAN's, and its conduction-band bottom 0.17 eV above r²SCAN's, whose gap is 4.26 eV with the supercell's settings. Unless it is said below, a deep level stays put while those edges move, so its depth changes by that edge's shift.", "The formation energies and levels are from single points in our DFT code with r²SCAN, at the same k-point, on the structures that VASP relaxed: the perfect cell's and the defect's at charges of +4, +3, +2, +1, 0, −1 and −2. The elements' energies are our DFT code's too, as the chemical potentials are. The structures, the spins, the orbitals that decide which states count and the relaxation that follows a capture are VASP's. So are r²SCAN's own gap and band edges above, and the energy by which the perfect crystal traps a carrier, which therefore compares only roughly with the energies here.", "The level (+4/+2) takes more than one electron at once (negative U), and there the charge +3 lies 0.26 eV higher. The level (+2/0) takes more than one electron at once (negative U), and there the charge +1 lies 1.20 eV higher.", "At a charge of −2, it has 2 Si at 1.74 Å, where O had 2 Si at 1.86 Å. At a charge of −1, with one unpaired electron and 64% of the atoms' spin on one C, it has 2 Si at 1.83 Å, where O had 2 Si at 1.86 Å. At a charge of 0, with two unpaired electrons and 68% of the atoms' spin on one C, it has 2 Si at 1.94 Å and 2 Ba at 2.81 Å, where O had 2 Si at 1.86 Å and 2 Ba at 2.78 Å. At a charge of +2, it has 2 O at 1.51 Å and 1 Si at 1.79 Å, where O had 2 Si at 1.86 Å (of which 1 Si is now 3.29 Å away), and lies 1.3 Å off the site. At a charge of +4, it has 2 O at 1.28 Å and 1 Si at 1.96 Å, where O had 2 Si at 1.86 Å (of which 1 Si is now 2.39 Å away), and lies 0.5 Å off the site, and one O atom has moved 2.6 Å towards the defect's site.", "These energies put the crystal 236 meV per atom above its competing phases of other formulas, so it is taken as level with them, which narrows the chemical potentials' range or fixes them.", "With the Fermi level at the valence-band top, the formation energy is 1.90 eV at a charge of +1. By these runs that charge is never stable.", "O₂ is taken as no richer than at 1000 K and 1 bar, and all else is at 0 K. With the Fermi level near enough to the valence-band top, or less than 0.62 eV below the conduction-band bottom, its energy is below zero, so it would form until it had pushed the Fermi level back. No growth is in equilibrium with so unstable a crystal. Its own atoms' chemical potentials are on average 0.24 eV higher than those that are used, and one element's may be many times that, which would shift the formation energies, but not the levels.", "With two or more holes, this defect may have a lower structure than the search found, since the atoms around it can then bond or move in more ways than were tried. So the values that this is likeliest to change aren't given, and the others are for the structures that were found.", "The remaining notes are on the crystal's structure and ground state.", "The crystal lies 256 meV per atom above another structure of this formula, one from the Materials Project in space group C2/c."]}, "run_times": {"this_property": ["Our DFT code, r²SCAN single point (15 atoms, 4×4×4 k-mesh): 9 s on 4 vCPUs (AMD EPYC).", "Our DFT code, HSE06 single point with band energies (15 atoms, 36 k-points, bands at 1 k-point): 25 s on 16 vCPUs (AMD EPYC).", "Our DFT code, r²SCAN single point with band energies (15 atoms, 128 k-points, bands at 4 k-points): 8 s on 4 vCPUs (AMD EPYC).", "Our DFT code, r²SCAN DFPT Γ-point phonons, permittivity and Born charges with their ground state (15 atoms, 4×4×4 k-mesh, further k-points of its own for the field's response): 27 s on 16 vCPUs (AMD EPYC).", "pydefect, finite-size charge corrections, 28 runs: 2 to 4 s each on 4 vCPUs (AMD EPYC), summing to 73 s.", "Our DFT code, r²SCAN single point, 8 runs (90 atoms, 1 k-point): from 21 s (charged cell) to 71 s (spin-polarised, charged cell) on 4 vCPUs (Intel Xeon), summing to 5.0 min.", "Its runs, timed or not, include those on the perfect crystal, and any on an element, but not those behind its hull of competing phases."]}}